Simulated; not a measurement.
{"formula": "Sc3Al5", "space_group": "Cmcm", "property": "plasma frequency and Fermi velocity", "method": {"name": "r²SCAN", "program": "The DFT code and BoltzTraP2 26.3.1", "known_error": "In our tests on 28 metals, its plasma frequencies missed the measured ones by 13% in the median and were mostly too high, most of all in the magnets Fe and FeSn, at 1.7 and 2.6 times the measured."}, "notes": ["BoltzTraP2 interpolated the bands from 2156 irreducible k-points. The sums over the Fermi surface are at 300 K, without spin–orbit coupling. The plasma frequency is Drude's, unscreened. All electrons are taken to have one mean free path λ, which isn't calculated. Correlations that make electrons heavier are left out."], "values": {"plasma_frequency_eV": 3.58, "rms_fermi_velocity_1e5_m_per_s": 4.25, "resistivity_times_mean_free_path_1e-16_ohm_m2": 17.2, "lowest_plasma_frequency_eV": 3.19, "highest_plasma_frequency_eV": 3.91, "resistivity_times_mean_free_path_along_best_axis_1e-16_ohm_m2": 14.5, "resistivity_times_mean_free_path_along_worst_axis_1e-16_ohm_m2": 20.5}, "structure": {"cell": {"a": 8.936, "b": 7.184, "c": 9.32}, "sites": [["Sc", "4c", 0, 0.1165, 0.25], ["Sc", "8e", 0.2937, 0, 0], ["Al", "4c", 0, 0.5077, 0.25], ["Al", "8f", 0, 0.1932, 0.5499], ["Al", "8g", 0.2156, 0.7866, 0.25]], "relaxed_in": "r²SCAN", "starting_structure": "a calculated one from the Alexandria database"}, "ground_state": {"method": "r²SCAN", "program": "dft", "energy_above_hull_meV_per_atom": 53, "magnetic_order": "none"}, "notes_on_the_results": {"notes": ["The plasma frequency is 3.91 eV along c, 3.59 along a and 3.19 along b, with a root mean square of 3.58. On their own k-mesh, these sums have 0.51 states per eV and atom at the Fermi level.", "The resistivity times λ is 14.5 × 10⁻¹⁶ Ω m² along c, 17.7 along a and 20.5 along b, with a harmonic mean of 17.2."]}, "run_times": {"this_property": ["r²SCAN single point with band energies, 10 runs (16 atoms, 144 k-points): from 8 s (bands at 55 k-points) to 37 s (bands at 1,078 k-points) on 16 vCPUs (AMD EPYC), summing to 3.6 min.", "BoltzTraP2, band interpolation and Boltzmann transport, 5 runs (16 atoms, 10 bands): from 2 s (55 irreducible k-points) to 31 s (2,156 irreducible k-points) on 4 vCPUs (AMD EPYC), summing to 47 s.", "Together these used 60 vCPU-minutes."]}}